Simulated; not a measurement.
{"formula": "Ni3Ge4", "space_group": "C2/m", "property": "relaxed structure and formation energy", "method": {"name": "r²SCAN", "program": "dft", "known_error": "On alloys and other crystals with few anions or none in our tests, it missed measured formation enthalpies by 0.05 eV per atom and volumes by 1.5% on average. Its competing phases and elements may have used one too. Put on one zero, their energies agreed within 0.13 meV per atom in nine of ten, but about one magnetic run in fifty ended in another state."}, "notes": ["A learned potential took the relaxation's first steps, and DFT finished it. No distortion of lower symmetry was looked for, except any that an order of spins or orbitals brings, so the crystal may be unstable against one.", "The hull is built from a list of measured and predicted phases of these elements, in the same method. Most of those were relaxed by a learned potential and then loosely by DFT, which in a few left the potential's cell as it was.", "In our tests the cohesive energies of 22 transition metals missed by 0.4 eV per atom on average, and a compound carries its elements' errors in proportion.", "The states at the Fermi level are averaged over about 0.1 eV.", "A label such as Ni1 counts that element's sites, in the structure's order.", "The formation energy is relative to ferromagnetic fcc Ni and diamond Ge.", "Our list of phases has no other structure of this formula, so none was compared."], "structure": {"cell": {"a": 11.206, "b": 3.734, "c": 4.819, "beta": 102.93}, "sites": [["Ni", "2a", 0, 0, 0], ["Ni", "4i", 0.2106, 0, 0.3332], ["Ge", "4i", 0.1776, 0, 0.8207], ["Ge", "4i", 0.4341, 0, 0.6801]], "relaxed_in": "r²SCAN", "before_relaxation": {"source": "a calculated one from the Alexandria database", "space_group": "C2/m", "cell": {"a": 11.311, "b": 3.77, "c": 4.898, "beta": 103.36}, "sites": [["Ni", "2a", 0, 0, 0], ["Ni", "4i", 0.2124, 0, 0.3315], ["Ge", "4i", 0.1765, 0, 0.8187], ["Ge", "4i", 0.4336, 0, 0.6796]]}}, "values": {"formation_energy_eV_per_atom": -0.188, "energy_above_hull_meV_per_atom": 37, "cohesive_energy_eV_per_atom": 4.4, "band_gap_eV": 0.0, "states_at_fermi_level_per_eV_per_atom": 0.41, "unenhanced_sommerfeld_coefficient_mJ_per_K2_per_mol_of_atoms": 0.97, "density_g_per_cm3": 7.88, "volume_Å3_per_atom": 14.04, "magnetic_order": "none", "dimensions_of_bonding": 3, "is_polar": false, "nearest_neighbours_Å": {"Ni–Ge": 2.34}, "neighbours": {"Ni1": "6 Ge (2 at 2.34 and 4 at 2.43 Å) and 2 Ni at 2.54 Å", "Ni2": "7 Ge at 2.41 to 2.68 Å and 3 Ni (2 at 2.49 and 1 at 2.54 Å)", "Ge1": "5 Ni at 2.34 to 2.46 Å and 2 Ge at 2.80 Å", "Ge2": "5 Ni (2 at 2.43, 2 at 2.46 and 1 at 2.68 Å) and 1 Ge at 2.52 Å"}, "lowest_mixture_of_other_formulas": [{"formula": "NiGe", "space_group": "Pnma", "share_of_atoms": 0.857, "formation_energy_eV_per_atom": -0.263, "structure_is_from": "the Materials Project"}, {"formula": "Ge", "share_of_atoms": 0.143}], "energy_above_that_mixture_meV_per_atom": 37}, "notes_on_the_results": {"notes": ["The relaxed crystal is itself among the listed phases, one built by analogy with a form of Ni₃Sn₄.", "No lower state came from starting with parallel spins."]}, "run_times": {"relaxation_and_ground_state": ["The learned potential PET-OMat, first guess at the structure, which DFT may not use (7 atoms): 10 s on 4 vCPUs (AMD EPYC).", "r²SCAN single point, 4 runs (7 atoms): from 9 s (360 k-points, light settings) to 16 s (360 k-points, spin-polarised, light settings) on 4 vCPUs (AMD EPYC), summing to 51 s.", "r²SCAN single point (7 atoms, 1,024 k-points): 8 s on 16 vCPUs (AMD EPYC).", "r²SCAN relaxation (7 atoms, 420 k-points, 7 steps): 10 s on 16 vCPUs (AMD EPYC).", "r²SCAN single point with band energies (7 atoms, 450 k-points, bands at 600 k-points): 8 s on 16 vCPUs (AMD EPYC).", "Together these used 11 vCPU-minutes."]}}